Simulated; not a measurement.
{"formula": "Y2Ag2Al", "space_group": "Immm", "property": "relaxed structure and formation energy", "method": {"name": "r²SCAN", "program": "dft", "known_error": "On alloys and other crystals with few anions or none in our tests, it missed measured formation enthalpies by 0.05 eV per atom and volumes by 1.5% on average. Its competing phases and elements may have used any of our builds. Put on one zero, their energies agreed within 0.13 meV per atom in nine of ten, but about one magnetic run in fifty ended in another state."}, "notes": ["A learned potential took the relaxation's first steps, and DFT finished it. No distortion of lower symmetry was looked for, except any that an order of spins or orbitals brings, so the crystal may be unstable against one.", "The hull is built from a list of measured and predicted phases of these elements, in the same method. Most of those were relaxed by a learned potential and then loosely by DFT, which in a few left the potential's cell as it was.", "In our tests the cohesive energies of 22 transition metals missed by 0.4 eV per atom on average, and a compound carries its elements' errors in proportion.", "The states at the Fermi level are averaged over about 0.1 eV.", "The formation energy is relative to hcp Y (ferromagnetic in r²SCAN, unlike the real metal; the moments lower that metal by about 40 meV per Y atom), fcc Ag and fcc Al.", "Our list of phases has no other structure of this formula, so none was compared."], "caution": "Some of these results are doubtful; see the notes after them.", "structure": {"cell": {"a": 4.421, "b": 5.838, "c": 8.821}, "sites": [["Y", "4i", 0, 0, 0.2994], ["Ag", "4g", 0, 0.2636, 0], ["Al", "2b", 0, 0.5, 0.5]], "relaxed_in": "r²SCAN", "before_relaxation": {"source": "a calculated one from the Alexandria database", "space_group": "Immm", "cell": {"a": 4.393, "b": 5.879, "c": 8.962}, "sites": [["Y", "4i", 0, 0, 0.2995], ["Ag", "4g", 0, 0.2629, 0], ["Al", "2b", 0, 0.5, 0.5]]}}, "values": {"formation_energy_eV_per_atom": -0.352, "energy_above_hull_meV_per_atom": 59, "cohesive_energy_eV_per_atom": 3.87, "band_gap_eV": 0.0, "states_at_fermi_level_per_eV_per_atom": 0.7, "unenhanced_sommerfeld_coefficient_mJ_per_K2_per_mol_of_atoms": 1.64, "density_g_per_cm3": 6.13, "volume_Å3_per_atom": 22.77, "magnetic_order": "ferromagnetic", "kind_of_order_is_decided_in_this_method": false, "net_moment_μB_per_formula_unit": 0.47, "dimensions_of_bonding": 3, "is_polar": false, "nearest_neighbours_Å": {"Ag–Al": 2.69, "Y–Ag": 3.06}, "neighbours": {"Y": "6 Ag (2 at 3.06 and 4 at 3.15 Å), 4 Al (2 at 3.41 and 2 at 3.44 Å) and 5 Y (1 at 3.54 and 4 at 3.76 Å)", "Ag": "2 Al at 2.69 Å, 2 Ag at 2.76 and 3.08 Å and 6 Y (2 at 3.06 and 4 at 3.15 Å)", "Al": "4 Ag at 2.69 Å and 8 Y (4 at 3.41 and 4 at 3.44 Å) [icosahedron]"}, "lowest_mixture_of_other_formulas": [{"formula": "YAgAl", "space_group": "Imm2", "share_of_atoms": 0.6, "formation_energy_eV_per_atom": -0.469, "structure_is_by_analogy": true}, {"formula": "YAg", "space_group": "Pm-3m", "share_of_atoms": 0.4, "formation_energy_eV_per_atom": -0.323, "structure_is_from": "the Materials Project"}], "energy_above_that_mixture_meV_per_atom": 59}, "notes_on_the_results": {"notes": ["The magnetic order is undecided, since the lowest states are too close to rank with confidence. DFT often gives a metal weak moments that the real one lacks, so this one's may not be real."]}, "run_times": {"relaxation_and_ground_state": ["The learned potential PET-MAD, first guess at the structure, which DFT may not use (5 atoms): 11 s on 4 vCPUs (AMD EPYC).", "r²SCAN single point, 8 runs: from 7 s (5 atoms, 256 k-points, light settings) to 92 s (10 atoms, 128 k-points, spin-polarised, light settings) on 4 vCPUs (Intel Xeon), summing to 5.2 min.", "r²SCAN single point, 2 runs (10 atoms, 128 k-points, spin-polarised, light settings): 19 to 35 s each on 16 vCPUs (Intel Xeon).", "r²SCAN relaxation (5 atoms, 432 k-points, 5 steps): 18 s on 4 vCPUs (Intel Xeon).", "r²SCAN single point with band energies (5 atoms, 864 k-points, bands at 322 k-points, spin-polarised): 8 s on 16 vCPUs (AMD EPYC).", "Together these used 39 vCPU-minutes."]}}